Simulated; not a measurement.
{"material": "amorphous SiO₂/largely crystalline HfO₂ with an oxide layer of 75% Li and 25% Eu", "family": "dipole layers between amorphous silica and largely crystalline hafnia", "design": {"dopant": "Li", "codopant": "Eu", "share": 25}, "added_cations_1e14_per_cm2": {"Eu": 1.81, "Li": 5.44}, "method": "Learned potentials made this structure. NEP89 quenched the two films, and PET-MAD relaxed them, and then, with every mass set to 25 u, melted the middle of the stack at 5000 K, held it at 3200 K for 4.5 ps, cooled it to 1400 K in 9 ps and then to 100 K, and relaxed it. r²SCAN in VASP at 420 eV (PAW, Γ point, dipole correction) then relaxed it for up to 12 steps, towards 0.12 eV/Å. Atoms tagged 0 stayed where the potentials put them, and those tagged 2 moved as one body. A threshold shift is the vacuum step of a blank, which is the same stack with a layer of HfO₂, less this stack's. The learned potential is poor for open 4f shells, so it melted Y in place of Eu, and only the DFT relaxation tells the two apart. There Eu is trivalent, with its 4f electrons held in the core, so their levels are left out of the gap. Our DFT code has no PAW file of Eu, Gd or Yb with 4f in the core, so VASP calculated these cells. The undoped ones are our DFT code's.", "check_against_measurements": "This method missed its check: for six elements, differences between mean shifts were 0.32 V off, where 0.25 was allowed and predicting no change gives 0.44. That supports a large change's direction, and not its size. The other quantities are unchecked. No measured shift was compared for Eu. No measured shift was compared for Li.", "limits": "There is no silicon channel, gate metal or fixed charge, and the layer was put at the interface by hand. The potentials have no explicit long-range electrostatics. PET-MAD's energies favour large dipoles more than r²SCAN's do, so it probably exaggerates differences between layers. The slab's free faces can set its gap. The melt's height is fixed by an assumed volume for each oxide, which the added thickness mostly repeats.", "note": "This is one small glass. Its step scatters from glass to glass by 0.6 to 1.2 V, depending on the layer, so only the mean of many is a prediction. A state's shares are of its weight inside VASP's PAW spheres, and another division would give other shares.", "zero_of_the_shifts": "The blank only adds HfO₂ to HfO₂, which should shift nothing, yet its vacuum step lies 0.26 ± 0.05 V from that of the stack with no layer, for an unknown cause. So the zero of these shifts is unsure by about that much, and those from the blank were mostly more negative than the measured ones.", "threshold_shift_of_all_cells_V": {"mean": -0.708, "standard_error": 0.075, "cells": 128, "mean_from_the_stack_with_no_layer": -0.443}, "r2SCAN": {"vacuum_step_hafnia_less_silica_eV": -1.74, "slab_gap_eV": 4.204, "highest_filled_state_shares": {"O": 0.97, "Si": 0.01, "Hf": 0.0, "Eu": 0.02, "Li": 0.0}, "lowest_empty_state_shares": {"O": 0.16, "Si": 0.0, "Hf": 0.83, "Eu": 0.0, "Li": 0.0}, "threshold_shift_V": 0.65, "largest_force_left_eV_per_angstrom": 0.082, "dopants": {"Eu": {"effective_coordination_number": 4.33, "oxygen_bond_angstrom": 2.247, "share_of_its_oxygens_on_Si": 0.56, "share_of_its_oxygens_on_Hf": 0.44}, "Li": {"effective_coordination_number": 3.02, "oxygen_bond_angstrom": 1.988, "share_of_its_oxygens_on_Si": 0.65, "share_of_its_oxygens_on_Hf": 0.47}}, "Si_O_Si_bridges": 43, "oxygens_on_one_Si": 11, "O_O_bonds": 0}, "structure_from_the_learned_potentials": {"cell_angstrom": [10.5, 10.5, 28.0], "elements": "O O O Si O O Si Si O O O O O O Si O O Si Si O O O Si O O Si Si Si Si O O O Si Si O O O O O O O O O Si O Si O O O O O O Si Si Si O Si O Si O Si O O Si O Si Si O O O O O O O Hf Hf O O O Hf O O O Hf O Hf Hf O O O O Hf O Hf O O Hf O Hf O Hf O O Hf O Hf O O O O O O Hf O O O O Hf Hf Hf O O O O O Hf O Hf O O O Hf Hf Hf O O Hf O Hf O O O O O Eu Li Li Li Li O O Eu O Li O O Li O", "tags": "01010100010011000111100111110000001010000111001100110011100000001111001121211112211112222111111121111222212212222111221122211112121121122122112111111111111111", "positions_angstrom": [[1.491, 1.993, 8.779], [2.85, 4.05, 10.437], [9.067, 2.102, 5.274], [5.407, 9.717, 12.906], [9.126, 8.83, 7.431], [4.86, 5.486, 11.588], [10.117, 4.784, 8.155], [3.852, 3.66, 6.442], [1.049, 8.034, 7.498], [5.378, 8.458, 9.853], [8.272, 7.332, 5.431], [5.706, 0.946, 8.0], [7.389, 2.105, 9.68], [0.283, 10.122, 8.962], [5.2, 6.271, 7.057], [8.322, 10.027, 5.236], [3.523, 3.583, 8.002], [0.878, 0.866, 9.833], [3.438, 4.741, 11.811], [9.72, 4.668, 14.051], [7.554, 7.33, 10.416], [2.605, 4.09, 5.53], [10.39, 8.672, 8.434], [10.308, 1.542, 10.796], [8.816, 5.118, 9.63], [6.9, 1.933, 13.536], [6.824, 8.8, 10.437], [9.447, 6.162, 13.463], [1.323, 4.971, 5.905], [8.034, 4.657, 5.627], [4.728, 7.453, 6.051], [4.507, 6.543, 8.504], [7.152, 0.854, 8.752], [3.943, 8.838, 6.347], [2.889, 8.073, 10.249], [4.949, 4.838, 6.353], [0.506, 4.159, 9.502], [9.481, 3.463, 7.451], [6.614, 1.457, 5.555], [8.233, 0.871, 7.532], [0.058, 4.29, 5.165], [7.448, 9.945, 9.532], [1.672, 8.502, 12.375], [4.034, 7.988, 9.143], [1.112, 4.947, 7.533], [1.286, 8.006, 5.885], [4.028, 9.721, 12.057], [2.059, 0.126, 10.712], [4.82, 10.1, 5.92], [6.773, 6.34, 7.318], [7.189, 2.939, 12.31], [10.042, 7.629, 9.659], [9.26, 3.594, 5.834], [5.319, 1.043, 6.41], [2.087, 3.534, 9.066], [2.266, 5.774, 12.508], [2.648, 9.279, 11.35], [9.29, 6.03, 7.516], [9.034, 8.709, 5.806], [0.013, 8.662, 5.157], [8.076, 6.075, 6.434], [2.578, 8.879, 5.497], [1.52, 6.485, 5.408], [8.101, 0.973, 5.91], [6.668, 9.255, 11.968], [1.838, 7.164, 13.287], [9.015, 6.568, 10.338], [2.785, 7.515, 14.523], [3.565, 8.89, 7.926], [4.25, 2.17, 6.014], [5.316, 8.544, 14.006], [8.234, 1.105, 13.85], [7.036, 5.409, 22.136], [6.309, 0.056, 18.823], [4.324, 5.646, 22.236], [5.072, 9.103, 18.509], [0.255, 7.341, 19.089], [1.064, 1.865, 17.491], [8.494, 7.688, 17.807], [4.44, 1.743, 22.276], [8.348, 0.294, 22.278], [5.998, 8.743, 16.569], [6.726, 4.212, 18.763], [9.768, 9.079, 18.569], [3.282, 1.288, 16.331], [7.105, 7.336, 21.45], [1.542, 3.602, 20.667], [5.402, 7.359, 22.669], [0.121, 3.526, 22.256], [1.524, 3.776, 15.554], [5.898, 6.247, 15.504], [1.784, 0.013, 16.842], [0.597, 8.696, 16.856], [9.192, 0.446, 15.42], [8.502, 1.421, 19.889], [9.069, 2.443, 16.235], [9.698, 9.116, 22.072], [2.578, 3.916, 18.879], [1.76, 7.208, 17.543], [3.573, 9.654, 20.036], [9.703, 1.938, 18.304], [8.164, 8.094, 22.843], [8.451, 6.219, 20.305], [9.314, 5.146, 21.83], [5.831, 1.993, 20.843], [2.695, 3.064, 16.986], [2.854, 2.153, 21.194], [5.034, 5.433, 20.422], [1.033, 10.215, 18.836], [2.47, 5.059, 21.673], [3.118, 0.035, 22.436], [8.623, 9.05, 20.361], [6.526, 3.915, 20.688], [2.706, 6.672, 19.273], [3.289, 8.921, 17.14], [3.311, 6.215, 16.766], [10.397, 6.806, 22.316], [4.313, 8.973, 21.906], [10.091, 4.214, 15.97], [4.448, 7.651, 15.718], [4.771, 3.693, 22.751], [5.632, 0.054, 22.396], [8.159, 3.333, 21.734], [9.632, 3.892, 18.19], [8.379, 5.496, 16.532], [9.354, 5.872, 18.488], [3.651, 3.616, 12.963], [9.525, 1.838, 21.613], [4.526, 3.956, 17.098], [0.346, 0.388, 22.223], [5.336, 7.101, 18.369], [4.242, 5.473, 18.501], [6.968, 0.153, 20.77], [7.578, 7.533, 15.975], [0.424, 5.809, 17.019], [3.017, 7.386, 22.132], [1.827, 0.257, 20.702], [8.08, 6.788, 14.011], [1.433, 6.864, 20.924], [5.938, 8.807, 20.503], [0.465, 1.932, 20.092], [0.173, 5.128, 20.246], [0.975, 8.832, 21.039], [0.62, 0.173, 15.196], [8.856, 3.074, 10.776], [5.789, 6.0, 10.081], [0.077, 8.603, 15.024], [6.249, 6.895, 13.355], [5.646, 3.996, 12.545], [6.223, 2.828, 14.725], [5.662, 0.779, 13.34], [6.569, 4.162, 16.425], [9.107, 0.157, 17.481], [2.018, 4.106, 13.809], [0.302, 7.016, 13.905], [9.455, 6.143, 11.84], [4.337, 2.187, 14.134], [8.69, 9.039, 15.275]]}, "structure_after_r2SCAN": {"cell_angstrom": [10.5, 10.5, 28.0], "elements": "O O O Si O O Si Si O O O O O O Si O O Si Si O O O Si O O Si Si Si Si O O O Si Si O O O O O O O O O Si O Si O O O O O O Si Si Si O Si O Si O Si O O Si O Si Si O O O O O O O Hf Hf O O O Hf O O O Hf O Hf Hf O O O O Hf O Hf O O Hf O Hf O Hf O O Hf O Hf O O O O O O Hf O O O O Hf Hf Hf O O O O O Hf O Hf O O O Hf Hf Hf O O Hf O Hf O O O O O Eu Li Li Li Li O O Eu O Li O O Li O", "tags": "01010100010011000111100111110000001010000111001100110011100000001111001121211112211112222111111121111222212212222111221122211112121121122122112111111111111111", "positions_angstrom": [[1.491, 1.993, 8.779], [2.87, 4.033, 10.451], [9.067, 2.102, 5.274], [5.442, 9.678, 12.899], [9.126, 8.83, 7.431], [4.906, 5.452, 11.609], [10.117, 4.784, 8.155], [3.852, 3.66, 6.442], [1.049, 8.034, 7.498], [5.396, 8.458, 9.828], [8.272, 7.332, 5.431], [5.706, 0.946, 8.0], [7.404, 2.092, 9.693], [0.292, 10.114, 8.972], [5.2, 6.271, 7.057], [8.322, 10.027, 5.236], [3.523, 3.583, 8.002], [0.905, 0.852, 9.83], [3.48, 4.71, 11.818], [9.794, 4.654, 14.032], [7.576, 7.315, 10.398], [2.605, 4.09, 5.53], [10.39, 8.672, 8.434], [10.346, 1.506, 10.822], [8.85, 5.123, 9.61], [6.906, 1.895, 13.539], [6.843, 8.783, 10.418], [9.518, 6.15, 13.449], [1.323, 4.971, 5.905], [8.034, 4.657, 5.627], [4.728, 7.453, 6.051], [4.507, 6.543, 8.504], [7.152, 0.854, 8.752], [3.943, 8.838, 6.347], [2.912, 8.058, 10.262], [4.949, 4.838, 6.353], [0.534, 4.164, 9.503], [9.481, 3.463, 7.451], [6.614, 1.457, 5.555], [8.233, 0.871, 7.532], [0.058, 4.29, 5.165], [7.458, 9.94, 9.523], [1.727, 8.503, 12.407], [4.043, 7.987, 9.141], [1.112, 4.947, 7.533], [1.286, 8.006, 5.885], [4.065, 9.7, 12.056], [2.096, 0.111, 10.7], [4.82, 10.1, 5.92], [6.773, 6.34, 7.318], [7.167, 2.929, 12.333], [10.065, 7.632, 9.662], [9.26, 3.594, 5.834], [5.319, 1.043, 6.41], [2.103, 3.529, 9.076], [2.327, 5.771, 12.525], [2.68, 9.272, 11.352], [9.29, 6.03, 7.516], [9.034, 8.709, 5.806], [0.013, 8.662, 5.157], [8.076, 6.075, 6.434], [2.578, 8.879, 5.497], [1.52, 6.485, 5.408], [8.101, 0.973, 5.91], [6.696, 9.211, 11.959], [1.909, 7.157, 13.308], [9.042, 6.566, 10.329], [2.839, 7.505, 14.563], [3.565, 8.89, 7.926], [4.25, 2.17, 6.014], [5.358, 8.517, 14.011], [8.265, 1.108, 13.861], [7.165, 5.405, 22.085], [6.406, 0.076, 18.791], [4.453, 5.642, 22.185], [5.19, 9.11, 18.469], [0.372, 7.35, 19.05], [1.219, 1.848, 17.474], [8.627, 7.691, 17.775], [4.57, 1.74, 22.224], [8.477, 0.291, 22.227], [6.11, 8.728, 16.551], [7.001, 4.172, 18.762], [9.892, 9.076, 18.519], [3.373, 1.3, 16.218], [7.235, 7.333, 21.398], [1.671, 3.598, 20.616], [5.532, 7.355, 22.618], [0.251, 3.523, 22.204], [1.622, 3.789, 15.565], [6.002, 6.248, 15.499], [1.89, 0.017, 16.781], [0.705, 8.713, 16.817], [9.276, 0.458, 15.396], [8.646, 1.403, 19.847], [9.18, 2.454, 16.213], [9.828, 9.113, 22.02], [2.657, 3.929, 18.838], [1.852, 7.221, 17.496], [3.699, 9.663, 19.994], [9.848, 1.945, 18.272], [8.294, 8.091, 22.791], [8.58, 6.216, 20.254], [9.444, 5.142, 21.778], [5.96, 1.989, 20.791], [2.808, 3.055, 16.953], [2.984, 2.149, 21.143], [5.164, 5.43, 20.37], [1.155, 10.214, 18.794], [2.599, 5.055, 21.622], [3.248, 0.032, 22.384], [8.752, 9.046, 20.31], [6.655, 3.911, 20.636], [2.797, 6.68, 19.231], [3.4, 8.933, 17.113], [3.402, 6.206, 16.751], [10.527, 6.802, 22.264], [4.443, 8.969, 21.854], [10.196, 4.232, 15.955], [4.551, 7.631, 15.721], [4.901, 3.69, 22.699], [5.761, 0.05, 22.344], [8.288, 3.33, 21.683], [9.827, 3.896, 18.13], [8.519, 5.51, 16.504], [9.485, 5.868, 18.455], [3.677, 3.587, 12.982], [9.655, 1.834, 21.561], [4.632, 3.942, 17.161], [0.476, 0.385, 22.172], [5.41, 7.098, 18.324], [4.294, 5.492, 18.48], [7.097, 0.15, 20.719], [7.691, 7.53, 15.964], [0.53, 5.839, 16.975], [3.146, 7.383, 22.08], [1.957, 0.253, 20.651], [8.16, 6.786, 14.012], [1.563, 6.86, 20.873], [6.068, 8.804, 20.451], [0.598, 1.936, 20.052], [0.303, 5.128, 20.204], [1.105, 8.829, 20.987], [0.698, 0.192, 15.168], [8.888, 3.078, 10.834], [5.819, 5.946, 10.082], [0.167, 8.636, 14.973], [6.33, 6.887, 13.376], [5.636, 3.982, 12.688], [6.211, 2.784, 14.715], [5.698, 0.727, 13.353], [6.699, 4.1, 16.424], [9.257, 0.176, 17.443], [2.072, 4.111, 13.815], [0.366, 7.0, 13.904], [9.491, 6.139, 11.829], [4.316, 2.084, 14.196], [8.787, 9.048, 15.273]]}, "run_times": ["melt and quench of 2 cells with the learned potential PET-MAD, 64 runs (158 atoms): 2,385 to 8,023 s each on 4 vCPUs (AMD EPYC, Intel Xeon).", "r²SCAN relaxation in VASP, 128 runs (158 atoms): 841 to 3,343 s each on 16 vCPUs (AMD EPYC, Intel Xeon).", "HSE06 single point in VASP, 4 runs (158 atoms): 1,158 to 1,667 s each on 16 vCPUs (AMD EPYC, Intel Xeon)."]}